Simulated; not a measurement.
{"material": "amorphous Al₆₀La₃₃Mg₇ oxynitride with 21% N", "nominal_atomic_percent": {"Al": 25.8, "La": 14.19, "Mg": 3.01, "N": 11.97, "O": 45.03}, "how_its_cells_were_made": "The learned potential PET-MAD-S 1.6 cooled 6 melts of about 100 atoms (starting temperature 3500 to 4000 K) at 77 to 88 K/ps, with its pressure corrected to DFT's, to 45% of their starting temperature, and then to 300 K in a few ps. VASP, in r²SCAN+rVV10 without spin, then relaxed each glass's atoms and volume at 0 K. Springs kept the hot anions from pairing. So fast a quench leaves more disorder than a real glass has, and the composition may really crystallise or unmix.", "cell": "Number 4 of 6. One cell's values scatter about the glass's.", "atoms_in_the_cell": {"Al": 25, "La": 15, "Mg": 3, "N": 12, "O": 45}, "structure": {"method": "A learned potential's quench, last relaxed in r²SCAN+rVV10 by our DFT code.", "cubic_cell_side_angstrom": 11.148, "positions_angstrom": {"Al": [[3.78, 3.07, 8.25], [5.46, 10.9, 1.16], [9.98, 5.31, 6.01], [7.34, 10.08, 3.85], [0.99, 5.15, 8.13], [4.97, 5.21, 3.43], [9.55, 8.0, 4.47], [7.91, 9.61, 8.13], [4.21, 2.96, 5.26], [1.84, 1.35, 4.4], [0.52, 6.35, 3.34], [10.1, 7.59, 7.89], [7.87, 6.99, 9.86], [5.5, 10.04, 6.19], [8.49, 0.95, 1.53], [2.09, 7.96, 8.39], [1.13, 8.98, 11.1], [1.68, 3.81, 10.45], [0.43, 1.05, 1.14], [7.46, 7.49, 5.95], [4.73, 8.82, 3.28], [6.29, 5.11, 7.72], [2.55, 10.67, 7.05], [7.04, 4.58, 5.09], [1.83, 4.6, 5.21]], "La": [[7.82, 1.74, 6.59], [5.06, 8.35, 9.48], [7.15, 7.05, 2.26], [2.66, 3.17, 2.13], [10.2, 3.24, 3.6], [0.59, 2.07, 7.09], [1.5, 9.64, 3.02], [9.36, 3.88, 9.18], [10.58, 6.52, 0.3], [3.73, 6.93, 5.75], [6.08, 2.29, 2.88], [2.93, 0.5, 10.47], [5.24, 4.66, 10.64], [10.42, 10.9, 9.61], [3.16, 6.8, 1.48]], "Mg": [[10.19, 0.16, 4.09], [0.12, 9.75, 6.32], [6.12, 0.73, 9.79]], "N": [[4.89, 7.01, 3.18], [9.4, 7.07, 6.15], [10.68, 4.33, 7.37], [6.4, 5.99, 6.12], [0.6, 1.14, 2.98], [1.49, 0.11, 5.63], [7.75, 8.36, 4.29], [6.07, 3.0, 5.16], [9.72, 9.44, 7.77], [1.44, 2.32, 0.27], [1.14, 10.64, 0.56], [3.56, 4.63, 4.49]], "O": [[4.74, 4.51, 8.28], [5.14, 6.9, 0.21], [2.46, 8.62, 10.01], [4.82, 4.18, 1.95], [8.35, 2.53, 2.31], [1.82, 9.03, 7.06], [8.55, 11.03, 2.96], [6.06, 9.84, 2.54], [10.73, 8.58, 10.4], [6.77, 5.02, 3.39], [4.55, 9.18, 4.97], [6.69, 8.84, 6.99], [7.42, 3.74, 7.96], [3.0, 4.73, 0.02], [1.24, 2.98, 4.88], [1.6, 0.26, 8.46], [9.3, 6.49, 9.04], [4.4, 1.12, 1.48], [3.53, 1.83, 4.01], [9.75, 1.59, 5.31], [0.38, 4.9, 10.0], [2.1, 5.36, 6.73], [1.1, 7.87, 1.31], [7.31, 0.1, 8.37], [6.96, 0.69, 0.68], [3.66, 7.3, 8.03], [2.1, 3.56, 8.74], [0.65, 6.96, 8.27], [0.18, 5.3, 4.75], [7.52, 8.69, 9.63], [4.62, 2.12, 9.53], [3.54, 9.24, 2.1], [10.58, 9.43, 4.51], [8.77, 4.29, 5.19], [4.29, 10.5, 7.38], [1.86, 7.35, 3.87], [10.04, 7.03, 3.04], [5.05, 10.41, 10.67], [0.89, 5.11, 2.14], [6.65, 11.01, 5.21], [6.53, 6.15, 9.14], [3.43, 2.39, 6.71], [9.83, 1.75, 8.44], [9.89, 0.98, 0.52], [8.2, 6.3, 0.3]]}}, "density": {"method": "The volume that VASP's r²SCAN+rVV10 gave after the learned potential's quench.", "known_error": "It was 4% from the measured density (root mean square) in 45 oxide glasses and dense films.", "g_per_cm3": 4.46}, "thermal_conductivity": {"method": "Calculated by the harmonic theory of Allen and Feldman, in r²SCAN+rVV10 without spin, by our plane-wave PAW DFT code. That relaxed the cell's atoms again at its volume, to 0.003 eV/Å, and found its force constants by perturbation theory, at 500 eV and Γ. They were interpolated to 4×4×4 wavevectors, with the long-ranged forces of the Born charges. A mode's diffusivity sums its couplings to the others by the heat flux, and we gave that sum's delta function a Gaussian's standard deviation of 1.2 meV, which is four spacings of the lower half of the modes. The modes have Bose–Einstein statistics, and the structure is frozen at every temperature. Anharmonicity, the long free paths of sound waves, any electrons' heat and a film's interfaces are left out.", "known_error": "It usually reads low, and it failed its check on films. For about 55 bulk oxide glasses at room temperature, it gave a median 0.8 of the measured value, and 0.65 to 1.1 for eight in ten. About a quarter of those were measured as diffusivities, which we multiplied by our own heat capacities. For 19 oxide and nitride films the median was 0.8 too, but that range was 0.5 to 1.6, and it predicted the changes between one laboratory's films no better than assuming none. In–Zn and In–Ga–Zn oxides read 0.45 to 0.75, and no oxide of Hf or Zr could be checked. Other temperatures are nearly unchecked, and the cold values can be much lower still, as Si₃N₄'s was at 100 K.", "at_300_k_w_per_m_k": 0.835, "along_x_y_and_z_at_300_k_w_per_m_k": [0.848, 0.828, 0.829], "by_temperature_w_per_m_k": {"100 K": 0.36, "150 K": 0.539, "200 K": 0.672, "250 K": 0.767, "300 K": 0.835, "400 K": 0.92, "500 K": 0.968, "600 K": 0.997}}, "dielectric_response": {"method": "Perturbation theory in r²SCAN+rVV10 by our DFT code, on a shifted 2×2×2 mesh, with the ions' part from the harmonic modes at Γ. One soft mode can dominate that part in a cell.", "known_error": "These weren't themselves checked against measurements. In 356 oxide cells both constants were a median 2% above those of a method in VASP, whose static constant erred by about 25% against measured oxides. That one was 1.6 to 1.8 times too high for five of nine films with much La or Zr, and only 0.4 to 0.6 of the four highest measured constants, those of Nb₂O₅, SrTa₂O₆, LaLuO₃ and a bismuth borate.", "electronic_dielectric_constant": 3.73, "static_dielectric_constant": 14.6, "mean_born_charges_e": {"Al": 2.57, "La": 3.93, "Mg": 2.0, "N": -2.55, "O": -2.19}}, "run_times": ["r²SCAN+rVV10 relaxation, perturbation theory with a field and Allen–Feldman sums in our DFT code (100 atoms): 531 s on 16 vCPUs (AMD EPYC)."]}